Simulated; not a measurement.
{"series": "Guests making the same hops into vacancies of amorphous Ta₄N, in which only the guest changes", "guest": "Ta", "host": "amorphous Ta₄N", "what": "One Ta atom on a site of Ta, hopping into a vacancy of that site's element beside it. A real glass needn't diffuse by vacancies, which can close up, above all when it's warm.", "method": "Plane-wave PAW DFT in our DFT code, in neutral cells at the host's own lattice, with a Gaussian smearing of 0.1 eV and no vibrational terms. r²SCAN relaxed the atoms to about 0.025 eV/Å, and ran climbing-image elastic bands to 0.06, at the one k-point (¼, ¼, ¼) and without the program's default test that a top has only one unstable direction. Its energies are single points with a search for lower electronic states, on a shifted 2×2×2 mesh, with a smooth cutoff centred on 510 eV, and are extrapolated to no smearing. PBEsol and RPBE have the same structures, scaled to the host's volume in that functional, with no relaxation or search of their own, so a very low barrier can come out negative. They start from r²SCAN's state, or for a foreign guest from V to Ni afresh, with a moment on it.", "search": "The learned potential PET-MAD-S 1.6 tried 24 random vacancies, each with up to three of its nearest like atoms. 21 stayed open at both ends of a hop with a barrier, and each took its easiest such hop. r²SCAN ran 12 of them for the host's own atom, and these are among those that it confirmed. So they aren't a fair sample of all its sites, and probably favour that atom over a guest. A guest starts from that atom's band. The potential also relaxed three bowed paths for it, and r²SCAN ran the lowest that went another way, if that was about as low. Other neighbours' hops, and the vacancy's way back round the guest, weren't tried.", "definitions": "The substitution energy is that of exchanging a host atom for the guest, with both elements as reservoirs. It and the binding count from any lower state to which the host relaxed once its atom was put back (host_settled_by_eV). A vacancy's formation energy is against its own element too. The binding is positive where the guest makes the vacancy cheaper to form. The barrier is the path's top over its start. The activation over the host's own atom is the guest's barrier, less that atom's on the same hop and less the binding. An element's reference is its crystal, relaxed in each functional: body-centred cubic Ta. A rate is (kT/h) exp(−barrier/kT), with that prefactor assumed, for a guest that is already at the start. It ignores the hop back, and so is no rate of diffusion. Neighbours lie within 0.45 Å of the sum of the two covalent radii. Charges and volumes are Bader's, and are null where the program warned of unstable basins at or beside the guest, and for Be, whose charges proved erratic. Moments are Hirshfeld's, and in a host that is otherwise no magnet a small one on the cell alone may be an artefact. atoms_near lists those within 3.6 Å of the guest, by their x, y and z from it in Å. band is at the one k-point, and gives each image's distance of the guest from its start in Å, and its energy in eV. Of the other bands, an unfinished one was usually stopped as too high, so its top is no saddle, and one to no well ends under 0.05 eV below its top. band's_warnings are the program's own codes. estimated_change_at_a_relaxed_volume_eV comes from the pressures and the bulk modulus, and isn't included in any value.", "lab_check": "This sort of host hasn't been checked. In metallic glasses, changes between guests in the main method's mean activation over the host's own atom missed those in measured activation energies of diffusion by 105% of their size.", "known_errors": "Sites differ, and one guest's barriers in one host scatter by a median 60% of their mean. A missed path leaves a barrier too high. Twice as many bowed paths from another seed moved 48 barriers by a mean of 0.000 eV (0.0% of their mean size). Going from the one k-point to the mesh moved 1309 barriers of voids and vacancies by a mean of 0.05 eV (5% of their mean size), and a 3×3×3 mesh then moved 16 voids' barriers by a mean of 0.02 eV (1% of their mean size). VASP's r²SCAN, on the same structures, differed from 23 barriers by a mean of 0.005 eV (0.5% of their mean size). The test of a top's order left 13 voids' barriers unchanged, 12 of them in metallic glasses. Three more, in trial cells of nitrides, gave no comparison, as the repeat found a lower start. No larger cell was tried.", "the_host": {"cells": "3 periodic cells with no surface, chosen from four or five for a low energy and no strong Bragg peak, though so small a cell can be partly ordered or demixed. Learned potentials quenched them from the melt (NEP89, under 1 GPa, at about 200 K/ps; PET-MAD-S 1.6 at about 300 K/ps), with springs to keep hot anions from pairing. The learned PET-MAD-S 1.6 annealed each briefly and kept whichever of 650 or more local disturbances, swaps of unlike atoms among them, lowered it, and r²SCAN relaxed it to about zero stress. Such a glass can still settle further, and a deposited film can be more porous, less pure or crystalline.", "atoms_in_a_cell": {"N": 20, "Ta": 80}, "in_r²SCAN_without_spin": {"density_g_cm3": 15.5, "one_cell's_rough_bulk_modulus_GPa": 220, "states_at_the_Fermi_level_per_eV_and_atom": 0.56, "mean_Bader_charges_e": {"N": -1.79, "Ta": 0.45}}}, "over_the_hops": {"on_Ta_sites": {"barrier_eV": {"count": 4, "mean": {"r²SCAN": 0.78, "PBEsol": 0.74, "RPBE": 0.75}, "r²SCAN's_range": [0.37, 1.56], "r²SCAN's_standard_error": 0.26, "methods'_agreement_beyond_0.05_eV": {"on_each_member's_sign": {"agree": 4, "disagree": 0}, "on_each_pair's_order": {"agree": 5, "disagree": 0, "too_close_to_tell": 1}}}}}, "hops": [{"hop": 1, "cell": 1, "between_sites_of": "Ta", "barrier_eV": {"r²SCAN": 1.56, "PBEsol": 1.47, "RPBE": 1.51}, "end_over_start_eV": {"r²SCAN": -0.29, "PBEsol": -0.39, "RPBE": -0.2}, "vacancy's_formation_energy_with_no_guest_eV": {"r²SCAN": 3.41, "PBEsol": 3.53, "RPBE": 2.99}, "log10_of_the_hop's_rate_per_s": {"100 °C": {"r²SCAN": -8.1, "PBEsol": -6.9, "RPBE": -7.5, "spread": 1.2}, "400 °C": {"r²SCAN": 1.5, "PBEsol": 2.2, "RPBE": 1.9, "spread": 0.7}}, "in_r²SCAN": {"at_the_start": {"neighbours": {"N": {"count": 2, "shortest_Å": 2.1, "mean_Å": 2.18}, "Ta": {"count": 12, "shortest_Å": 2.83, "mean_Å": 3.14}}, "charge_e": 0.83, "volume_Å³": 17.4, "moment_μB": 0.0, "atoms_near": "N -1.80 0.93 -0.54; N -0.26 -0.83 -2.09; Ta 1.37 2.38 0.71; Ta 1.96 -2.11 0.47; Ta 2.86 0.64 -0.77; Ta -2.32 -0.69 -1.84; Ta -0.35 1.35 2.74; Ta -2.84 0.18 1.18; Ta -1.39 2.74 0.47; Ta -0.02 -1.71 2.61; Ta 1.74 -1.19 -2.53; Ta -0.35 -2.89 -1.58; Ta -1.56 -2.94 0.85; Ta 2.61 0.11 2.25; N 1.98 0.94 -2.70"}, "at_the_top": {"neighbours": {"N": {"count": 3, "shortest_Å": 2.06, "mean_Å": 2.14}, "Ta": {"count": 10, "shortest_Å": 2.8, "mean_Å": 3.25}}, "charge_e": 1.31, "volume_Å³": 17.0, "moment_μB": 0.0, "atoms_near": "N -2.00 0.39 0.30; N -0.51 -1.46 -1.37; N 1.56 0.32 -1.63; Ta 2.80 0.09 0.19; Ta 1.21 1.88 1.69; Ta 1.61 -1.89 -1.67; Ta -1.59 2.20 1.34; Ta -2.59 -1.26 -0.97; Ta 1.67 -2.56 1.35; Ta -0.56 -3.45 -0.70"}, "moving_most_across_the_top": "the guest", "at_the_end": {"neighbours": {"N": {"count": 3, "shortest_Å": 2.17, "mean_Å": 2.18}, "Ta": {"count": 13, "shortest_Å": 3.03, "mean_Å": 3.23}}, "charge_e": 1.19, "volume_Å³": 16.3, "moment_μB": 0.0}, "jump_Å": 2.45, "neighbours_left_behind": 7, "other_atoms_that_moved_over_1_Å": [], "band": [[0.0, 0.0], [0.3, 0.34], [0.7, 1.28], [1.1, 1.58], [1.5, 1.35], [1.8, 0.65], [2.3, -0.16], [2.5, -0.31]], "moved_with_spin": false, "rise_in_the_cell's_pressure_from_start_to_top_GPa": 0.01, "estimated_change_at_a_relaxed_volume_eV": {"barrier": 0.0}}}, {"hop": 2, "cell": 1, "between_sites_of": "Ta", "barrier_eV": {"r²SCAN": 0.37, "PBEsol": 0.37, "RPBE": 0.33}, "end_over_start_eV": {"r²SCAN": 0.18, "PBEsol": 0.24, "RPBE": 0.12}, "vacancy's_formation_energy_with_no_guest_eV": {"r²SCAN": 1.6, "PBEsol": 1.64, "RPBE": 1.47}, "log10_of_the_hop's_rate_per_s": {"100 °C": {"r²SCAN": 7.9, "PBEsol": 7.8, "RPBE": 8.5, "spread": 0.7}, "400 °C": {"r²SCAN": 10.4, "PBEsol": 10.3, "RPBE": 10.7, "spread": 0.4}}, "in_r²SCAN": {"at_the_start": {"neighbours": {"N": {"count": 2, "shortest_Å": 2.22, "mean_Å": 2.23}, "Ta": {"count": 14, "shortest_Å": 2.81, "mean_Å": 3.27}}, "charge_e": 0.67, "volume_Å³": 18.4, "moment_μB": 0.0, "atoms_near": "N 0.12 2.08 -0.77; N -2.22 0.17 -0.25; Ta 2.32 -1.59 -0.05; Ta 2.12 1.55 -1.23; Ta -0.39 -2.59 -1.50; Ta -1.98 2.20 -0.62; Ta -1.83 -0.56 -2.34; Ta -2.47 -1.80 0.24; Ta 2.47 0.70 1.75; Ta 0.45 2.76 1.39; Ta 1.14 -0.82 -2.85; Ta -0.28 1.92 -2.94; Ta -0.58 -2.98 1.82"}, "at_the_top": {"neighbours": {"N": {"count": 2, "shortest_Å": 2.27, "mean_Å": 2.51}, "Ta": {"count": 12, "shortest_Å": 2.95, "mean_Å": 3.18}}, "charge_e": 0.56, "volume_Å³": 19.4, "moment_μB": 0.0, "atoms_near": "N -1.96 0.26 -1.11; N 0.26 2.18 -1.65; Ta 2.43 -1.43 -0.88; Ta -2.31 -1.73 -0.66; Ta 2.70 0.87 0.92; Ta 0.63 2.88 0.53; Ta -0.42 -2.87 0.89; Ta 0.50 1.14 2.80; Ta 1.63 -1.47 2.25; Ta -1.79 2.32 -1.49; Ta 2.19 1.60 -2.01; Ta -3.28 0.76 0.55; Ta -0.19 -2.46 -2.36; Ta -1.61 -0.40 -3.16"}, "moving_most_across_the_top": "the guest", "at_the_end": {"neighbours": {"N": {"count": 1, "shortest_Å": 2.45, "mean_Å": 2.45}, "Ta": {"count": 12, "shortest_Å": 2.68, "mean_Å": 3.14}}, "charge_e": 0.41, "volume_Å³": 19.3, "moment_μB": 0.0}, "jump_Å": 2.07, "neighbours_left_behind": 7, "other_atoms_that_moved_over_1_Å": [], "band": [[0.0, 0.0], [0.2, 0.08], [0.7, 0.38], [0.9, 0.41], [1.4, 0.4], [1.8, 0.3], [2.1, 0.15]], "moved_with_spin": false, "rise_in_the_cell's_pressure_from_start_to_top_GPa": -0.34, "estimated_change_at_a_relaxed_volume_eV": {"barrier": -0.03}}}, {"hop": 3, "cell": 2, "between_sites_of": "Ta", "barrier_eV": {"r²SCAN": 0.56, "PBEsol": 0.56, "RPBE": 0.53}, "end_over_start_eV": {"r²SCAN": -2.08, "PBEsol": -1.88, "RPBE": -1.85}, "vacancy's_formation_energy_with_no_guest_eV": {"PBEsol": 4.45, "RPBE": 4.03}, "log10_of_the_hop's_rate_per_s": {"100 °C": {"r²SCAN": 5.3, "PBEsol": 5.4, "RPBE": 5.8, "spread": 0.5}, "400 °C": {"r²SCAN": 8.9, "PBEsol": 9.0, "RPBE": 9.2, "spread": 0.3}}, "in_r²SCAN": {"at_the_start": {"neighbours": {"N": {"count": 1, "shortest_Å": 2.16, "mean_Å": 2.16}, "Ta": {"count": 12, "shortest_Å": 2.78, "mean_Å": 3.2}}, "charge_e": 0.38, "volume_Å³": 19.8, "moment_μB": 0.0, "atoms_near": "N 1.89 0.32 0.99; Ta 0.02 -2.77 0.26; Ta -1.81 0.66 -2.10; Ta 0.91 -0.50 2.66; Ta -2.00 -1.05 1.75; Ta 0.68 2.01 -2.01; Ta 2.84 0.47 -0.86; Ta -1.14 1.56 2.31; N -0.19 2.94 1.11; Ta -3.46 0.41 -0.16; Ta -1.57 3.13 -0.43; Ta -2.46 -2.38 -0.91"}, "at_the_top": {"neighbours": {"N": {"count": 2, "shortest_Å": 2.24, "mean_Å": 2.53}, "Ta": {"count": 9, "shortest_Å": 2.64, "mean_Å": 3.1}}, "charge_e": 0.51, "volume_Å³": 19.9, "moment_μB": 0.0, "atoms_near": "N 1.56 0.78 1.41; Ta -0.34 -2.40 1.06; N 0.83 -2.43 -1.18; Ta -2.10 1.20 -1.46; Ta 2.67 0.96 -0.36; Ta 0.41 2.52 -1.39; Ta 0.61 -0.07 3.00; Ta 2.53 -1.85 -0.19; Ta -2.28 -0.57 2.35; Ta -2.81 -1.91 -0.28"}, "moving_most_across_the_top": "the guest", "at_the_end": {"neighbours": {"N": {"count": 2, "shortest_Å": 2.09, "mean_Å": 2.09}, "Ta": {"count": 12, "shortest_Å": 2.91, "mean_Å": 3.11}}, "charge_e": 0.78, "volume_Å³": 17.6, "moment_μB": 0.0}, "jump_Å": 2.75, "neighbours_left_behind": 8, "other_atoms_that_moved_over_1_Å": [], "band": [[0.0, 0.0], [0.2, 0.15], [0.8, 0.46], [1.1, 0.4], [1.4, 0.46], [1.9, -0.24], [2.4, -1.24], [2.6, -1.92], [2.8, -2.06]], "moved_with_spin": false, "rise_in_the_cell's_pressure_from_start_to_top_GPa": -0.18, "estimated_change_at_a_relaxed_volume_eV": {"barrier": 0.0}}}, {"hop": 4, "cell": 3, "between_sites_of": "Ta", "barrier_eV": {"r²SCAN": 0.63, "PBEsol": 0.56, "RPBE": 0.64}, "end_over_start_eV": {"r²SCAN": -2.06, "PBEsol": -2.16, "RPBE": -1.92}, "vacancy's_formation_energy_with_no_guest_eV": {"r²SCAN": 2.87, "PBEsol": 2.98, "RPBE": 2.57}, "log10_of_the_hop's_rate_per_s": {"100 °C": {"r²SCAN": 4.4, "PBEsol": 5.4, "RPBE": 4.2, "spread": 1.2}, "400 °C": {"r²SCAN": 8.4, "PBEsol": 9.0, "RPBE": 8.3, "spread": 0.7}}, "in_r²SCAN": {"at_the_start": {"neighbours": {"N": {"count": 2, "shortest_Å": 2.04, "mean_Å": 2.06}, "Ta": {"count": 9, "shortest_Å": 2.65, "mean_Å": 2.92}}, "charge_e": 0.39, "volume_Å³": 18.0, "moment_μB": 0.0, "atoms_near": "N 1.70 0.80 -0.80; N -1.13 -1.39 1.04; Ta 1.20 2.21 0.84; Ta 1.39 -1.04 -2.02; Ta -0.90 0.29 2.57; Ta -1.51 0.48 -2.29; Ta -2.81 -0.15 0.27; Ta -1.28 -2.31 -1.02; Ta -1.58 2.64 -0.21; Ta 0.86 2.22 -2.33; Ta 0.64 -2.91 1.51"}, "at_the_top": {"neighbours": {"N": {"count": 2, "shortest_Å": 2.06, "mean_Å": 2.06}, "Ta": {"count": 10, "shortest_Å": 2.56, "mean_Å": 3.16}}, "charge_e": 0.73, "volume_Å³": 18.4, "moment_μB": 0.0, "atoms_near": "N -1.65 -0.96 0.79; N 0.89 1.37 -1.26; Ta 0.68 -0.51 -2.42; Ta -1.36 0.77 2.25; Ta 0.62 2.65 0.46; Ta -1.80 -1.85 -1.26; Ta 0.03 -2.55 1.36; Ta -3.27 0.26 -0.02; Ta -2.03 1.05 -2.42; N 2.12 -2.24 1.34"}, "moving_most_across_the_top": "the guest", "at_the_end": {"neighbours": {"N": {"count": 2, "shortest_Å": 2.08, "mean_Å": 2.15}, "Ta": {"count": 12, "shortest_Å": 2.96, "mean_Å": 3.18}}, "charge_e": 0.78, "volume_Å³": 18.1, "moment_μB": 0.0}, "jump_Å": 2.76, "neighbours_left_behind": 6, "other_atoms_that_moved_over_1_Å": [], "band": [[0.0, 0.0], [0.1, 0.06], [0.4, 0.33], [0.8, 0.57], [1.1, 0.45], [1.5, -0.1], [1.7, -0.52], [2.1, -1.03], [2.3, -1.6], [2.6, -2.04], [2.8, -2.19]], "moved_with_spin": false, "rise_in_the_cell's_pressure_from_start_to_top_GPa": -0.68, "estimated_change_at_a_relaxed_volume_eV": {"barrier": -0.02}}}], "run_times": ["r²SCAN relaxations and elastic bands in our DFT code, for a hop into a vacancy, 3 runs (99 atoms): 32 to 48 s each on one H100.", "searches for lower electronic states, and single points in r²SCAN, PBEsol and RPBE, in our DFT code, 6 runs (99 to 100 atoms): 51 to 147 s each on one H200.", "r²SCAN relaxations and elastic bands in our DFT code, for a hop into a vacancy (99 atoms): 36 s on one H200.", "r²SCAN relaxation of an element's crystal in our DFT code (1 atoms): 11 s on 8 vCPUs (AMD EPYC).", "PBEsol relaxation of an element's crystal in our DFT code (1 atoms): 8 s on 8 vCPUs (AMD EPYC).", "RPBE relaxation of an element's crystal in our DFT code (1 atoms): 9 s on 8 vCPUs (AMD EPYC).", "searches for lower electronic states, and single points in r²SCAN, PBEsol and RPBE, in our DFT code (100 atoms): 65 s on one H100."]}